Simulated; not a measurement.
{"step": "CH3CH2CHC* → CH2CH2CHC* + H*", "face": "Ru(0001)", "about": "Part of a network of reactions for the thermal atomic layer deposition of Ru on itself. The slab was cut from the crystal at rev-vdW-DF2's lattice (a = 2.711, c = 4.276 Å), and is 6.4 Å thick, with its lowest 50% of atoms held. In rev-vdW-DF2's tests of this slab with Cl, CO and an adatom, a finer k-mesh than the energies' moved an energy of adsorption by up to 0.01 eV (0.5%), a wider cell (where the site was the same) by 0.01 eV (0.6%), and more held layers by 0.07 eV (3.3%), where the percentages are of those energies' mean size.", "method": "Plane-wave PAW DFT in our DFT code. rev-vdW-DF2 made the structures and vibrations, from starts that learned potentials proposed, and r²SCAN+rVV10, optB88-vdW and RPBE are single points on those structures. optB88-vdW is close kin to rev-vdW-DF2, so their agreement shows little, and RPBE has no dispersion, so it binds large fragments too weakly. A star marks what is adsorbed. Each fragment is alone in its cell on a clean face, where a film that grows is crowded and rough. Energies are electronic, with no zero-point energy unless they say so. The slab is Ru64, with its lowest 32 atoms held, in a cell of 1.02 nm² by 25 Å, with a dipole correction. Its k-mesh is 2×2 shifted for structures and 3×3 shifted for energies, which are extrapolated from a Gaussian smearing of 0.2 eV. Each energy had a search for lower electronic states. rev-vdW-DF2's also tested for a magnet, and the other methods have spin only where it found one. Wavenumbers are with the slab held still, so by the reduced mass the stretch of a bond to one of its atoms is too low, by up to about half where that atom is much the lighter. Reactants and products are each at their lowest found, and apart, from runs that aren't among those timed here. Atoms count as bonded within 1.22 times the sum of their covalent radii plus 0.1 Å, and hollows of different stacking aren't told apart.", "search": "The learned potential PET-MAD began 18 scans and 40 guesses with the bonds half made, and refined the lowest, which it also tried at 24 other places. Another learned potential climbed from 32 copies of the lowest tops. DFT tried 3 of the lowest paths, and a lower one may exist. Moves between sites and conformers are taken to be faster than the step. One calculator jumped between all these structures, which is the likely cause of any warning on its trajectory's energy.", "known_errors": ["Against 15 barriers of small molecules on Ru, Rh, Ir and NiAl, derived from measurements (three are those of functionals that match molecular beams, one of them RPBE), the mean absolute error was 0.41 eV (46% of the mean size) in rev-vdW-DF2, 0.50 (55%) in r²SCAN+rVV10, 0.35 (39%) in optB88-vdW and 0.16 (18%) in RPBE. On average rev-vdW-DF2 put the 7 from the gas 0.56 eV (77%) too low, the 5 splittings on the surface 0.29 eV (31%) too low and the 3 recombinations 0.28 eV (22%) too high. In rev-vdW-DF2, 29 differences between them of over 0.2 eV (0.87 on average) were 58% off, and 86% had the right sign. So rev-vdW-DF2 missed our pass mark (0.2 eV and 25%, with differences under 50% off and 85% right in sign). RPBE met it. Trends between faces are barely tested. No measured case had a halogen, a precursor or a large ligand, or was on Mo or a silicide.", "A random 162 steps were searched again on PET-MAD alone, about three times as hard and from another seed. In rev-vdW-DF2 its top was over 0.1 eV lower (about 14% of a typical barrier) in 24, and that much higher in 11. Only 10 of the lower ones were converged saddles that lead to the products, and those were at most 0.5 eV lower.", "As a test of the program alone, VASP made r²SCAN+rVV10 single points on the same structures for 1099 steps of smaller fragments without spin. Its barriers differed from our DFT code's by a mean 0.004 eV (0.6% of their mean size), and by at most 0.03."], "outcome": "The top is a saddle that was converged on DFT's forces, with a negative curvature along its mode. DFT relaxations from its two sides gave the structures before and after it. Those could stop at 0.05 eV/Å, so either may be a shelf and no true minimum.", "top_above_the_reactants_eV": {"rev-vdW-DF2": 0.64, "r²SCAN+rVV10": 0.64, "optB88-vdW": 0.75, "RPBE": 0.89, "range": "0.25 eV, 34% of their mean size (0.11 eV without RPBE)"}, "reaction_energy_eV": {"rev-vdW-DF2": -0.15, "r²SCAN+rVV10": -0.23, "optB88-vdW": 0.0, "RPBE": 0.21, "range": "0.44 eV, 298% of their mean size (0.23 eV without RPBE)", "signs": "differ, but only by RPBE's"}, "rates": {"about": "By transition-state theory, at kT/h over the highest in free energy of the top and the two sides, with no tunnelling, diffusion or count of equivalent paths. Where two fragments meet, a constant is per site, and is to be multiplied by both coverages. The adsorbate's atoms vibrate harmonically on a rigid slab, with imaginary modes and those under 50 cm⁻¹ raised to that, which understates the entropy of what is loosely bound.", "°C": [200, 300, 400], "forward": {"rev-vdW-DF2_zero_point_change_to_the_top_eV": -0.15, "rev-vdW-DF2_prefactor_over_the_top_at_300_°C_per_s": "1.3e+12", "log10_rate_constant_per_s": {"rev-vdW-DF2": [6.8, 7.8, 8.5], "r²SCAN+rVV10": [6.8, 7.8, 8.5], "optB88-vdW": [5.6, 6.8, 7.6], "RPBE": [4.2, 5.6, 6.6], "range": [2.6, 2.2, 1.9], "range_without_RPBE": [1.2, 1.0, 0.9]}}, "backward": {"rev-vdW-DF2_zero_point_change_to_the_top_eV": 0.0, "rev-vdW-DF2_prefactor_over_the_top_at_300_°C_per_s": "2.4e+13", "log10_rate_constant_per_s": {"rev-vdW-DF2": [4.9, 6.4, 7.5], "r²SCAN+rVV10": [4.0, 5.7, 6.9], "optB88-vdW": [5.3, 6.8, 7.8], "RPBE": [6.0, 7.4, 8.3], "range": [2.0, 1.7, 1.4], "range_without_RPBE": [1.3, 1.1, 0.9]}}}, "in_rev-vdW-DF2": {"apart": {"CH3CH2CHC*": "C to 3 Ru; C to 1 Ru", "CH2CH2CHC*": "C to 3 Ru; C to 1 Ru; C to 2 Ru; H to 1 Ru", "H*": "H to 3 Ru"}, "along_the_path": {"before": {"eV_against_the_top_on_the_structures_mesh": -0.57, "parting_C7–H9_Å": 1.13, "bonded": "C to 3 Ru; C to 1 Ru"}, "top": {"eV_against_the_top_on_the_structures_mesh": 0.0, "parting_C7–H9_Å": 1.58, "bonded": "C to 3 Ru; C to 1 Ru (×2); H to 1 Ru"}, "after": {"eV_against_the_top_on_the_structures_mesh": -0.62, "parting_C7–H9_Å": 2.82, "bonded": "C to 3 Ru; C to 1 Ru; C to 2 Ru; H to 3 Ru; H to 1 Ru"}}, "at_the_top": {"bonds_to_the_slab_Å": {"C1–Ru(s)": [2.0, 2.03, 2.1], "C2–Ru(s)": [2.25], "C7–Ru(s)": [2.3], "H9–Ru(s)": [1.7]}, "own_bonds_Å": {"C1–C2": 1.42, "C2–C4": 1.52, "C4–C7": 1.52}, "bader_charge_e": -0.64, "bader_charges_e": {"C1": -0.51, "C2": -0.1, "C4": 0.06, "C7": -0.16}, "work_function_eV": {"clean": 5.3, "with_it": 4.7}, "d_band_centre_of_the_bonded_atoms_when_clean_eV": -1.46, "largest_move_of_a_slab_atom_Å": 0.11, "wavenumbers_cm-1": "986i 114 158 165 296 317 338 403 459 491 604 734 790 838 866 1019 1055 1107 1188 1211 1288 1351 1386 1401 1714 2860 2915 2931 2989 2991", "structure_Å": "C1 0.00 0.00 1.28; C2 0.03 1.09 2.19; H3 0.99 1.30 2.67; C4 -1.15 1.65 2.96; H5 -0.94 2.72 3.15; H6 -1.16 1.17 3.96; C7 -2.53 1.49 2.36; H8 -3.28 2.03 2.95; H9 -2.62 2.72 1.37; H10 -2.85 0.44 2.32; Ru(s) 1.45 -0.77 0.09; Ru(s) 0.05 1.67 0.02; Ru(s) -1.39 -0.78 0.07; Ru(s) -2.68 1.62 0.07"}}, "run_times": ["a search for a fragment's poses with the learned potential PET-MAD (74 atoms): 246 s on 16 vCPUs (AMD EPYC).", "a search for a step's saddles with the learned potential PET-MAD (74 atoms): 778 s on 16 vCPUs (Intel Xeon).", "rev-vdW-DF2 search for a saddle and its ends in our DFT code, with the learned potential PET-MAD choosing the steps (74 atoms): 1,003 s on 16 vCPUs (Intel Xeon).", "rev-vdW-DF2 relaxation of a slab in our DFT code (64 atoms): 29 s on 16 vCPUs (AMD EPYC).", "rev-vdW-DF2 single point on a slab in our DFT code, with a search for lower electronic states, 3 runs (64 to 74 atoms): 18 to 896 s each on 16 vCPUs (AMD EPYC, Intel Xeon).", "r²SCAN+rVV10 single point on a slab in our DFT code, with a search for lower electronic states, 2 runs (64 to 74 atoms): 115 to 168 s each on 16 vCPUs (AMD EPYC, Intel Xeon).", "optB88-vdW single point on a slab in our DFT code, with a search for lower electronic states, 2 runs (64 to 74 atoms): 35 to 63 s each on 16 vCPUs (AMD EPYC).", "RPBE single point on a slab in our DFT code, with a search for lower electronic states, 2 runs (64 to 74 atoms): 31 to 64 s each on 16 vCPUs (AMD EPYC, Intel Xeon).", "searches for saddles and their ends with a learned potential, and not DFT (74 atoms): 14 s on one shared H100.", "rev-vdW-DF2 force constants of an adsorbate by finite differences in our DFT code, 2 runs (74 atoms): 368 to 1,736 s each on 16 vCPUs (AMD EPYC, Intel Xeon)."]}